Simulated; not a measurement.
{"formula": "Sr2Ag2Au4Al", "space_group": "I4/mmm", "property": "electric field gradients and quadrupole couplings", "method": {"name": "r²SCAN", "program": "dft", "known_error": "These runs use's own PAW data, which differ from the ground state's."}, "notes": ["The gradients are for atoms at rest. Vzz is the tensor's principal value of largest size. A coupling is the size of eQVzz/h, for the isotope's tabulated quadrupole moment Q (Stone, IAEA, INDC(NDS)-0833, 2021).", "Spin–orbit coupling is left out, which can move the gradients at and beside Au. In our tests it moved some heavy elements' by next to nothing, and Bi's in Bi₂Se₃ by over half."], "caution": "Some of these results are doubtful; see the notes after them.", "structure": {"cell": {"a": 6.693, "c": 9.004}, "sites": [["Sr", "4d", 0, 0.5, 0.25], ["Ag", "4e", 0, 0, 0.2921], ["Au", "8h", 0.2707, 0.2707, 0], ["Al", "2a", 0, 0, 0]], "relaxed_in": "r²SCAN", "starting_structure": "a calculated one from the Alexandria database"}, "values": {"sites": {"Sr": {"Vzz_1e21_V_per_m2": -1.03, "asymmetry": 0.0, "isotope": "87Sr", "quadrupole_coupling_size_MHz": 7.63, "highest_NQR_line_MHz": 1.27}, "Ag": {"Vzz_1e21_V_per_m2": -4.56, "asymmetry": 0.0}, "Au": {"Vzz_1e21_V_per_m2": -17.0, "asymmetry": 0.04, "Vzz_axis": "at right angles to c (towards a neighbouring Al)", "isotope": "197Au", "quadrupole_coupling_size_MHz": 225, "highest_NQR_line_MHz": 112}, "Al": {"Vzz_1e21_V_per_m2": 0.73, "asymmetry": 0.0, "isotope": "27Al", "quadrupole_coupling_size_MHz": 2.58, "highest_NQR_line_MHz": 0.774}}}, "ground_state": {"method": "r²SCAN", "program": "dft", "energy_above_hull_meV_per_atom": 94, "magnetic_order": "none"}, "notes_on_the_results": {"notes": ["Among the atoms of Au, Vzz lies along 2 different directions.", "By Löwdin's projections in the DFT code, Au's d orbitals hold 9.72 electrons, and dxy + dx²−y² − (dxz + dyz)/2 − dz² is +0.04, with z along the axis of Vzz. These counts move charge from anions to cations, so they compare only between sites with like neighbours, and to about 0.03 electron. A positive imbalance makes Vzz more positive, but uneven p orbitals, which aren't counted, often outweigh it.", "The gradient at Au is less sure than the known error says. Those of linear gold(I) were 11 to 38% too small, and those of square-planar gold(III) up to 1.9 mm/s off, most of all where the measured one is near zero.", "At Sr, Ag and Al, a coarser mesh of k-points may change the gradient by up to a quarter, or by 0.04 × 10²¹ V/m² where it is small."]}, "run_times": {"this_property": ["r²SCAN single point with electric field gradients (9 atoms, 2,000 k-points): 2.0 min on 4 vCPUs (Intel Xeon).", "r²SCAN single point with electric field gradients on a coarser k-mesh as a check (9 atoms, 10×10×10 k-mesh): 79 s on 4 vCPUs (Intel Xeon).", "r²SCAN single point (9 atoms, 432 k-points): 36 s on 4 vCPUs (Intel Xeon).", "Together these used 16 vCPU-minutes."]}}